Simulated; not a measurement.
{"formula": "CrNi14Ir", "space_group": "Amm2", "property": "Bader charges", "method": {"name": "r²SCAN, with Bader's analysis of the density", "program": "our DFT code", "known_error": "In our tests on over 100 crystals, our DFT code's and VASP's mean charges of an element differed by 0.01 e in the median, and by about 0.3 e at most, in perchlorates, where our DFT code's match a calculation with all the electrons."}, "notes": ["Sites are numbered by element in the order of the structure's list, and are given only where an element's atoms differ by 0.05 e or more.", "A Bader charge is not an oxidation state: in a salt it's usually smaller, and in an alloy it also counts how the atoms share the space.", "Our own script averages the atoms' charges, and gives any maximum of the density on a bond between two like atoms of a non-metal or metalloid to those atoms.", "Electrons between the atoms, as in an electride, count as an atom's unless the density has a maximum there.", "The values leave out spin–orbit coupling.", "The remaining notes are on the crystal's structure and ground state.", "r²SCAN puts the magnetic metals Cr, Fe and Co too low in energy beside many of their compounds, so one that has been made can seem unstable, most of all where that element is among its competing phases.", "r²SCAN can give a metal moments that are too large, or that the real one lacks, and can choose the wrong order."], "caution": "The crystal's structure or ground state is in some doubt; see the notes after the results.", "values": {"mean_charges_e": {"Cr": 0.88, "Ni": -0.01, "Ir": -0.76}, "charges_of_unlike_sites_e": {"Ni1": -0.04, "Ni2": 0.01, "Ni3": 0.0, "Ni4": 0.08, "Ni5": -0.07, "Ni6": -0.01, "Ni7": -0.02}, "mean_basin_volumes_Å3": {"Cr": 9.3, "Ni": 10.7, "Ir": 16.2}}, "structure": {"cell": {"a": 8.169, "b": 4.963, "c": 8.666}, "sites": [["Cr", "2a", 0, 0, 0], ["Ni", "2b", 0.5, 0, 0.1651], ["Ni", "2b", 0.5, 0, 0.6648], ["Ni", "4c", 0.254, 0, 0.8311], ["Ni", "4c", 0.253, 0, 0.3296], ["Ni", "4d", 0, 0.251, 0.248], ["Ni", "4e", 0.5, 0.2514, 0.9141], ["Ni", "8f", 0.2555, 0.2479, 0.0813], ["Ir", "2a", 0, 0, 0.4974]], "relaxed_in": "r²SCAN", "starting_structure": "a calculated one from the Alexandria database"}, "ground_state": {"method": "r²SCAN", "program": "our DFT code", "energy_above_hull_meV_per_atom": 57, "magnetic_order": "ferromagnetic", "kind_of_order_is_decided_in_this_method": false}, "notes_on_the_results": {"notes": ["The remaining notes are on the crystal's structure and ground state.", "The magnetic order is undecided, since the lowest states are too close to rank with confidence."]}, "run_times": {"this_property": ["Our DFT code, r²SCAN single point with Bader charges (16 atoms, 1,296 k-points, spin-polarised): 8.0 min on 16 vCPUs (Intel Xeon)."]}}